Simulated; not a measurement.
{"formula": "LaAuSb2", "space_group": "P4/nmm", "property": "relaxed structure and ground state", "method": {"name": "rVV10", "program": "VASP 6.6.1", "in_general": "The crystal is relaxed with density functional theory in VASP, a plane-wave PAW code, using rVV10, a nonlocal van der Waals functional, with spin. DFT starts from a learned potential's guess (PET-MAD or PET-OMat) where that lies near the starting structure, and from the starting structure too where the guess goes far. A few collinear magnetic orders are tried wherever a moment survives, and the relaxation keeps the starting symmetry unless such an order lowers it. All this is at 0 K, for perfectly ordered crystals, without zero-point energy, spin–orbit coupling or a Hubbard U. VASP gives the energies, forces and stresses, and our own optimiser moves the atoms and the cell, with the stress corrected for the finite cutoff."}, "values": {"volume_Å3_per_atom": 27.35, "density_g_per_cm3": 8.79, "formation_energy_eV_per_atom": -0.728, "band_gap_eV": 0.0, "magnetic_order": "none"}, "structure": {"origin_choice": 2, "cell": {"a": 4.547, "c": 10.583}, "sites": [["La", "2c", 0.25, 0.25, 0.2503], ["Au", "2a", 0.75, 0.25, 0], ["Sb", "2b", 0.75, 0.25, 0.5], ["Sb", "2c", 0.25, 0.25, 0.8242]], "relaxed_in": "rVV10", "starting_structure": "a measured one from the Crystallography Open Database", "before_relaxation": {"space_group": "P4/nmm", "origin_choice": 2, "cell": {"a": 4.436, "c": 10.432}, "sites": [["La", "2c", 0.25, 0.25, 0.2468], ["Au", "2a", 0.75, 0.25, 0], ["Sb", "2b", 0.75, 0.25, 0.5], ["Sb", "2c", 0.25, 0.25, 0.8306]]}}, "measured": ["Measured at an unlisted temperature: a = 4.436 Å and c = 10.432 Å (Journal of Alloys and Compounds 245, 5, 1996; COD 1510213). The relaxed volume is 6.6% larger. In the measured cell, the relaxed fractional coordinates put every atom within 0.07 Å of its measured place."], "notes_on_the_results": {"notes": ["Relaxed LaAuSb₂: space group P4/nmm, 8 atoms in the primitive cell, 27.35 Å³ per atom, 8.79 g/cm³", "Neighbours: La has 8 Sb (4 at 3.31 and 4 at 3.49 Å) and 4 Au at 3.49 Å [distorted cuboctahedron]. Au has 4 Sb at 2.94 Å, 4 Au at 3.22 Å and 4 La at 3.49 Å. Sb1 has 4 Sb at 3.22 Å and 4 La at 3.49 Å. Sb2 has 4 Au at 2.94 Å and 4 La at 3.31 Å.", "Formation energy: −0.728 eV per atom, from double hcp La (space group P6_3/mmc), fcc Au (space group Fm-3m) and rhombohedral Sb (space group R-3m).", "Magnetism: no moments. No lower state came from starting with parallel spins.", "Band gap (rVV10): none, so it is a metal. The density of states at the Fermi level, averaged over about 0.1 eV, is 0.34 per eV per atom."]}, "run_times": {"this_calculation": ["VASP, rVV10 single point, 4 runs (8 atoms): from 73 s (32 k-points, spin-polarised, light settings) to 2.5 min (216 k-points) on 16 vCPUs, summing to 7.0 min.", "The learned potential PET-OMat, finite-difference Hessian to precondition DFT's relaxation, 2 runs (8 atoms): 7 to 13 s each on 4 vCPUs (AMD EPYC).", "VASP, rVV10 relaxation, 2 runs (8 atoms, 4 steps): 5.4 min (100 k-points) and 35 min (216 k-points) on 16 vCPUs.", "VASP, rVV10 single point with band energies (8 atoms, 196 k-points, bands at 78 k-points): 5.6 min on 16 vCPUs (Intel Xeon).", "Together these used 14 vCPU-hours."]}}